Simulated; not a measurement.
{"formula": "MgCdMnTe3", "space_group": "P3m1", "property": "altermagnetism and spin splitting", "method": {"name": "r²SCAN+rVV10", "program": "dft", "known_error": "Its classing of a given order agreed with a second analysis for all 137 antiferromagnets in our tests, so it is as sure as the calculated order and structure."}, "notes": ["These values belong to the calculated collinear order, which may well not be the real one, and another order would have others.", "The values leave out spin–orbit coupling.", "The remaining notes are on the crystal's structure and ground state.", "A non-collinear magnetic order, of which none was calculated, may be lower.", "Without a U, the gap in r²SCAN+rVV10 of a compound with moments on an open d shell can be several times too narrow.", "With spin–orbit coupling a gap in r²SCAN+rVV10 is usually too narrow, so it needn't be nearer the real one than the gap without.", "r²SCAN+rVV10 can choose the wrong magnetic order, or give one to a crystal that really has none."], "caution": "The crystal's structure or ground state is in some doubt; see the notes after the results.", "structure": {"cell": {"a": 4.539, "c": 11.095}, "sites": [["Mg", "1a", 0, 0, 0], ["Cd", "1b", "1/3", "2/3", 0.342], ["Mn", "1c", "2/3", "1/3", 0.6702], ["Te", "1a", 0, 0, 0.251], ["Te", "1b", "1/3", "2/3", 0.5963], ["Te", "1c", "2/3", "1/3", 0.9163]], "relaxed_in": "r²SCAN+rVV10", "starting_structure": "a calculated one, made by putting other elements into a structure from the Materials Project or the Crystallography Open Database and relaxing it with the learned potential PET-OMat"}, "values": {"is_altermagnet": false, "largest_spin_moment_within_a_sphere_μB": 4.39}, "ground_state": {"method": "r²SCAN+rVV10", "program": "dft", "energy_above_hull_meV_per_atom": 17, "magnetic_order": "antiferromagnetic"}, "notes_on_the_results": {"notes": ["In the calculated order, spins are opposed in 2/3 of the Mn–Mn pairs at 4.54 Å. The real crystal's pattern can be another.", "It isn't an altermagnet, since a translation takes one spin's atoms to the other's, which makes the two spins' bands the same at every k-point. None of the orders that were searched is one.", "The remaining notes are on the crystal's structure and ground state.", "In its magnetic order, a distortion strains the crystal by up to 0.2%, which is averaged out in the structure that is given."]}}